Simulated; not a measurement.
{"formula": "K2OsBr4Cl2", "space_group": "C2/m", "property": "magnetic ground state among collinear orders", "method": {"name": "r²SCAN+rVV10", "program": "dft", "known_error": "On insulators without a U in our tests, it told rightly whether a magnet has a net moment or is an antiferromagnet in 124 of 135, missed measured ordered moments by 0.4 μB on average, and gave an order to 9 of 22 that really have none. Its competing phases and elements may have used any of our builds. Put on one zero, their energies agreed within 0.13 meV per atom in nine of ten, but about one magnetic run in fifty ended in another state."}, "notes": ["The moments are spins alone, and a site's is that within a sphere whose radius is about 0.4 of its atom's shortest bond. That holds only a third to three quarters of a 4d or 5d ion's spin.", "The values with spin–orbit coupling rest on a further run, with no atom moved and the spins started along c. All the others leave it out.", "Without a U, the gap in r²SCAN+rVV10 of a compound with moments on an open d shell can be several times too narrow.", "The magnetic orders were compared without spin–orbit coupling, which is strong on Os, and can change which is lowest."], "caution": "Some of these results are doubtful; see the notes after them.", "values": {"magnetic_order": "antiferromagnetic", "kind_of_order_is_decided_in_this_method": true, "net_moment_μB_per_formula_unit": 0.0, "site_moments_μB": {"Os": [1.17, -1.17], "Cl": [0.09, -0.09]}, "with_spin_orbit": {"sizes_of_spin_moments_μB": {"Os": 1.08}}, "without_it_on_the_same_k_points": {"sizes_of_spin_moments_μB": {"Os": 1.17}}, "list_of_orders": [{"order": "the ground state's order (spins opposed in all of the Os–Os pairs at 6.95 Å, all at 7.02 Å and none at 7.47 Å)", "energy_meV_per_magnetic_atom": -23}, {"order": "spins opposed in none of the Os–Os pairs at 6.95 Å, all at 7.02 Å and all at 7.47 Å", "energy_meV_per_magnetic_atom": -12.7}, {"order": "spins opposed in half of the Os–Os pairs at 6.95 Å, half at 7.02 Å and none at 7.47 Å", "energy_meV_per_magnetic_atom": -11.7}, {"order": "spins opposed in half of the Os–Os pairs at 6.95 Å, half at 7.02 Å and all at 7.47 Å", "energy_meV_per_magnetic_atom": -11.2}, {"order": "parallel spins", "energy_meV_per_magnetic_atom": 0}]}, "structure": {"cell": {"a": 11.804, "b": 7.346, "c": 7.475, "beta": 128.55}, "sites": [["K", "4i", 0.2491, 0, 0.7235], ["Os", "2a", 0, 0, 0], ["Br", "8j", 0.0275, 0.2403, 0.791], ["Cl", "4i", 0.2468, 0, 0.2882]], "relaxed_in": "r²SCAN+rVV10", "starting_structure": "a calculated one from the Alexandria database"}, "ground_state": {"method": "r²SCAN+rVV10", "program": "dft", "energy_above_hull_meV_per_atom": 0}, "notes_on_the_results": {"notes": ["By their coarse meshes of k-points, the list's energies can be several meV off.", "Spins are opposed in all of the Os–Os pairs at 6.95 Å and in all at 7.02 Å. The spins form alternating (100) layers, 4.6 Å apart. With its spins parallel, the net moment is 2.00 μB per formula unit, which counts the spin outside the spheres too.", "This is the lowest state found from 11 collinear starts. The list's distances and energies, per Os, are from rougher runs with fewer k-points, on the structure relaxed from parallel spins. With the full k-points, and relaxed only where that promised a gain, this state lies 23 meV per Os below parallel spins. Relaxing this order promised next to no gain, so its structure is the one to which the parallel start relaxed. The list leaves out further states, from −9.5 up.", "By the formula's charges, its Os has four 5d electrons, and in an octahedron spin–orbit coupling usually leaves such an ion with no moment (J = 0). So the real crystal may well have no moments on Os, and no order of them. In our tests K₂OsBr₆ and Ba₂YIrO₆ kept their moments even with the coupling, though both are really non-magnetic (Warzanowski et al., doi:10.1103/PhysRevB.108.125120, 2023; and Hammerath et al., arXiv:1707.06027, 2017)."]}}